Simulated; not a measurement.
{"material": "amorphous Ta₅₇Ga₃₁Hf₁₂ oxide", "nominal_atomic_percent": {"Ga": 9.9, "Hf": 3.83, "O": 68.05, "Ta": 18.21}, "how_its_cells_were_made": "The learned potential PET-MAD-S 1.6 cooled 6 melts of about 100 atoms (starting temperature 3900 to 4400 K) at 87 to 97 K/ps, with its pressure corrected to DFT's, to 45% of their starting temperature, and then to 300 K in a few ps. VASP, in r²SCAN+rVV10 without spin, then relaxed each glass's atoms and volume at 0 K. Springs kept the hot anions from pairing. So fast a quench leaves more disorder than a real glass has, and the composition may really crystallise or unmix.", "cell": "Number 5 of 6. One cell's values scatter about the glass's.", "atoms_in_the_cell": {"Ga": 9, "Hf": 4, "O": 69, "Ta": 19}, "structure": {"method": "A learned potential's quench, last relaxed in r²SCAN+rVV10 by our DFT code.", "cubic_cell_side_angstrom": 10.969, "positions_angstrom": {"Ga": [[10.37, 4.93, 9.89], [2.22, 4.95, 8.18], [1.22, 3.88, 5.31], [5.5, 7.53, 8.47], [8.28, 2.34, 2.23], [0.83, 6.87, 0.83], [2.15, 3.09, 10.24], [6.87, 9.43, 6.77], [10.49, 4.07, 2.19]], "Hf": [[10.58, 9.96, 6.61], [2.7, 4.73, 2.74], [3.39, 10.95, 2.0], [1.39, 10.97, 9.68]], "O": [[1.0, 3.46, 3.38], [3.64, 4.22, 9.05], [4.81, 1.12, 1.09], [2.23, 9.45, 2.86], [8.67, 10.57, 6.7], [8.58, 1.55, 0.62], [2.51, 7.12, 0.19], [5.51, 7.76, 3.8], [6.73, 3.31, 1.74], [4.78, 4.65, 2.16], [6.68, 9.98, 4.96], [0.59, 7.8, 3.92], [7.86, 6.6, 3.39], [10.33, 10.71, 10.26], [0.12, 10.61, 4.72], [4.58, 10.32, 3.49], [4.92, 2.09, 3.59], [1.6, 6.28, 7.24], [7.06, 3.11, 7.96], [9.98, 2.28, 2.98], [5.13, 8.55, 6.88], [0.12, 0.09, 2.21], [6.52, 6.49, 1.14], [6.41, 1.74, 5.59], [9.85, 3.3, 8.84], [3.11, 10.0, 8.81], [3.11, 6.68, 2.75], [8.57, 1.12, 8.97], [3.56, 7.61, 8.66], [3.03, 7.99, 5.23], [1.11, 8.89, 9.88], [7.33, 8.03, 8.13], [4.36, 8.77, 1.29], [5.55, 3.19, 10.27], [9.15, 9.13, 3.47], [10.06, 3.71, 0.34], [5.06, 4.55, 6.73], [1.63, 5.58, 4.63], [8.94, 2.28, 6.33], [1.87, 3.51, 7.05], [9.5, 5.7, 8.39], [6.05, 5.86, 9.03], [6.89, 9.24, 2.17], [4.07, 2.18, 6.54], [6.31, 4.46, 4.33], [7.79, 7.98, 5.74], [6.28, 10.94, 7.68], [2.66, 10.39, 0.21], [9.81, 8.63, 8.36], [0.84, 5.38, 1.84], [7.49, 0.91, 3.04], [3.0, 3.41, 0.9], [8.26, 8.54, 10.86], [1.25, 1.87, 5.4], [8.04, 5.45, 6.48], [1.38, 8.84, 6.8], [2.58, 1.7, 8.94], [5.36, 8.55, 10.07], [10.27, 7.62, 6.14], [0.77, 1.77, 10.62], [1.22, 4.6, 9.7], [8.65, 4.35, 2.58], [3.15, 10.81, 6.34], [10.53, 4.4, 6.01], [10.46, 6.72, 10.53], [3.4, 3.92, 4.49], [10.89, 8.47, 1.27], [2.29, 1.36, 2.83], [0.7, 0.31, 7.69]], "Ta": [[2.39, 1.58, 7.01], [9.77, 1.84, 10.28], [7.42, 8.34, 3.89], [3.75, 8.26, 3.39], [6.04, 0.6, 4.06], [1.19, 7.14, 5.62], [10.95, 9.31, 2.99], [4.96, 2.96, 1.02], [0.58, 1.35, 3.58], [10.12, 8.74, 10.2], [6.53, 8.26, 0.66], [6.83, 5.12, 2.66], [3.28, 9.13, 7.11], [8.76, 7.07, 7.23], [3.3, 8.61, 10.43], [9.14, 3.98, 7.09], [5.0, 3.31, 5.21], [5.51, 4.2, 8.54], [7.6, 1.24, 7.38]]}}, "density": {"method": "The volume that VASP's r²SCAN+rVV10 gave after the learned potential's quench.", "known_error": "It was 4% from the measured density (root mean square) in 45 oxide glasses and dense films.", "g_per_cm3": 7.4}, "thermal_conductivity": {"method": "Calculated by the harmonic theory of Allen and Feldman, in r²SCAN+rVV10 without spin, by our plane-wave PAW DFT code. That relaxed the cell's atoms again at its volume, to 0.003 eV/Å, and found its force constants by perturbation theory, at 500 eV and Γ. They were interpolated to 4×4×4 wavevectors, with the long-ranged forces of the Born charges. A mode's diffusivity sums its couplings to the others by the heat flux, and we gave that sum's delta function a Gaussian's standard deviation of 1.1 meV, which is four spacings of the lower half of the modes. The modes have Bose–Einstein statistics, and the structure is frozen at every temperature. Anharmonicity, the long free paths of sound waves, any electrons' heat and a film's interfaces are left out.", "known_error": "It usually reads low, and it failed its check on films. For about 55 bulk oxide glasses at room temperature, it gave a median 0.8 of the measured value, and 0.65 to 1.1 for eight in ten. About a quarter of those were measured as diffusivities, which we multiplied by our own heat capacities. For 19 oxide and nitride films the median was 0.8 too, but that range was 0.5 to 1.6, and it predicted the changes between one laboratory's films no better than assuming none. In–Zn and In–Ga–Zn oxides read 0.45 to 0.75, and no oxide of Hf or Zr could be checked. Other temperatures are nearly unchecked, and the cold values can be much lower still, as Si₃N₄'s was at 100 K.", "at_300_k_w_per_m_k": 0.769, "along_x_y_and_z_at_300_k_w_per_m_k": [0.81, 0.782, 0.715], "by_temperature_w_per_m_k": {"100 K": 0.395, "150 K": 0.535, "200 K": 0.637, "250 K": 0.713, "300 K": 0.769, "400 K": 0.842, "500 K": 0.885, "600 K": 0.911}}, "dielectric_response": {"method": "Perturbation theory in r²SCAN+rVV10 by our DFT code, on a shifted 2×2×2 mesh, with the ions' part from the harmonic modes at Γ. One soft mode can dominate that part in a cell.", "known_error": "These weren't themselves checked against measurements. In 356 oxide cells both constants were a median 2% above those of a method in VASP, whose static constant erred by about 25% against measured oxides. That one was 1.6 to 1.8 times too high for five of nine films with much La or Zr, and only 0.4 to 0.6 of the four highest measured constants, those of Nb₂O₅, SrTa₂O₆, LaLuO₃ and a bismuth borate.", "electronic_dielectric_constant": 4.18, "static_dielectric_constant": 22.3, "mean_born_charges_e": {"Ga": 3.37, "Hf": 5.15, "O": -2.42, "Ta": 6.1}}, "run_times": ["r²SCAN+rVV10 relaxation, perturbation theory with a field and Allen–Feldman sums in our DFT code (101 atoms): 615 s on 16 vCPUs (AMD EPYC)."]}